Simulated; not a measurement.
{"formula": "CaEu2(BO3)2", "space_group": "C2/m", "property": "Mössbauer parameters", "of": {"nucleus": "151Eu"}, "method": {"name": "r²SCAN", "program": "dft", "known_error": "In our tests its isomer shifts missed 26 measured ones by 1.3 mm/s on average, of a range of 14."}, "notes": ["The parameters are for atoms at rest. Velocities are for the γ ray of 21.54 keV. The coupling is eQVzz, for the ground level's tabulated quadrupole moment Q of +903 mb (Stone, IAEA, INDC(NDS)-0833, 2021).", "The isomer shift is against EuF₃, from the density at the nucleus by a straight line that is fitted to the measured shifts of 26 sites. It spreads the shifts of Eu(II) about half as widely again as they are measured. For Eu(III) it has held only in oxides and a fluoride. Beside Cl and Br, r²SCAN left that ion partly divalent, and its shift 4 mm/s too low. We haven't compared this nucleus's calculated couplings with measured ones.", "Spin–orbit coupling is left out, which can move the gradients at and beside Eu. In our tests it moved some heavy elements' by next to nothing, and Bi's in Bi₂Se₃ by over half.", "The gradients are those of the magnetic state, whose order, uneven filling of the orbitals or slight distortion can give a site a gradient or an asymmetry that the structure's symmetry forbids.", "The line was fitted to shifts from −13.6 to +0.8 mm/s, so one outside that range may be further off.", "The remaining notes are on the crystal's structure and ground state.", "r²SCAN can make the volume of a compound of divalent Eu 5% too small.", "r²SCAN puts europium's filled 4f states too high, so the real gap may be much wider than r²SCAN's.", "r²SCAN can choose the wrong magnetic order, or give one to a crystal that really has none."], "caution": "The crystal's structure or ground state is in some doubt; see the notes after the results.", "structure": {"cell": {"a": 9.27, "b": 5.271, "c": 6.434, "beta": 119.54}, "sites": [["Ca", "2a", 0, 0, 0], ["Eu", "4i", 0.2048, 0, 0.6818], ["B", "4i", 0.4524, 0, 0.2525], ["O", "4i", 0.2831, 0, 0.1489], ["O", "8j", 0.0409, 0.2747, 0.3017]], "relaxed_in": "r²SCAN", "starting_structure": "a calculated one, made by putting other elements into a structure from the Materials Project or the Crystallography Open Database and relaxing it with the learned potential PET-OMat"}, "values": {"sites": {"Eu": {"isomer_shift_mm_per_s": -13.7, "quadrupole_coupling_mm_per_s": 9.85, "Vzz_1e21_V_per_m2": 7.84, "asymmetry": 0.13, "Vzz_axis": "at 36° to its shortest bond (to O)"}}}, "ground_state": {"method": "r²SCAN", "program": "dft", "energy_above_hull_meV_per_atom": 18, "magnetic_order": "ferromagnetic"}, "notes_on_the_results": {"notes": ["No hyperfine field is given, since in our tests at Eu and Gd its contact part was 3 to 8 times the whole measured field.", "The remaining notes are on the crystal's structure and ground state.", "Going by its formulas, the lowest mixture of competing phases holds more trivalent Eu than the crystal does. r²SCAN binds that ion too weakly, and so puts the crystal too low against that mixture."]}, "run_times": {"this_property": ["r²SCAN single point with electric field gradients (11 atoms, 288 k-points, spin-polarised): 11 s on 16 vCPUs (AMD EPYC)."]}}